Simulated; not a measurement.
{"formula": "CuCd2V2O8", "space_group": "P-1", "property": "relaxed structure and formation energy", "method": {"name": "r²SCAN", "program": "dft", "known_error": "On oxides and halides in our tests, it missed measured formation enthalpies by 0.07 eV per atom and volumes by 1% on average. Its competing phases and elements may have used any of our builds. Put on one zero, their energies agreed within 0.13 meV per atom in nine of ten, but about one magnetic run in fifty ended in another state."}, "notes": ["The hull is built from a list of measured and predicted phases of these elements, in the same method. Most of those were relaxed by a learned potential and then loosely by DFT, which in a few left the potential's cell as it was.", "In our tests the cohesive energies of 22 transition metals missed by 0.4 eV per atom on average, and a compound carries its elements' errors in proportion.", "A label such as O1 counts that element's sites, in the structure's order.", "The formation energy is relative to fcc Cu, hcp Cd, bcc V and O₂ molecules.", "Our list of phases has no other structure of this formula, so none was compared.", "Its gap is called direct or indirect in the zone of the magnetic cell, which is twice as large as the crystal's primitive cell and folds its bands.", "r²SCAN can choose the wrong magnetic order, or give one to a crystal that really has none."], "caution": "Some of these results are doubtful; see the notes after them.", "structure": {"cell": {"a": 5.331, "b": 5.352, "c": 6.692, "alpha": 70.63, "beta": 78.86, "gamma": 71.22}, "sites": [["Cu", "1a", 0, 0, 0], ["Cd", "2i", 0.235, 0.5244, 0.6661], ["V", "2i", 0.3857, 0.1459, 0.2225], ["O", "2i", 0.1929, 0.3656, 0.3598], ["O", "2i", 0.2237, 0.2153, 0.9993], ["O", "2i", 0.2984, 0.8008, 0.8407], ["O", "2i", 0.3924, 0.8178, 0.3733]], "relaxed_in": "r²SCAN", "before_relaxation": {"source": "a calculated one from the Open Quantum Materials Database", "space_group": "P-1", "cell": {"a": 5.322, "b": 5.334, "c": 6.764, "alpha": 69.61, "beta": 79.93, "gamma": 69.71}, "sites": [["Cu", "1a", 0, 0, 0], ["Cd", "2i", 0.2321, 0.5374, 0.6619], ["V", "2i", 0.388, 0.1486, 0.2172], ["O", "2i", 0.1984, 0.3763, 0.3529], ["O", "2i", 0.2192, 0.2243, 0.9916], ["O", "2i", 0.2887, 0.8101, 0.8367], ["O", "2i", 0.3863, 0.8141, 0.3692]]}}, "values": {"formation_energy_eV_per_atom": -1.938, "energy_above_hull_meV_per_atom": 18, "cohesive_energy_eV_per_atom": 4.87, "band_gap_eV": 1.55, "gap_is_direct": false, "least_direct_gap_eV": 1.6, "density_g_per_cm3": 5.07, "volume_Å3_per_atom": 13.06, "magnetic_order": "antiferromagnetic", "kind_of_order_is_decided_in_this_method": true, "net_moment_μB_per_formula_unit": 0.0, "dimensions_of_bonding": 3, "is_polar": false, "nearest_neighbours_Å": {"V–O": 1.69, "Cu–O": 1.9, "Cd–O": 2.19}, "neighbours": {"Cu": "4 O (2 at 1.90 and 2 at 1.95 Å) [CuO₄ square, angles 87 to 93°]", "Cd": "6 O at 2.19 to 2.54 Å", "V": "4 O at 1.69 to 1.75 Å [VO₄ tetrahedron, angles 106 to 113°]", "O1": "1 V at 1.69 Å and 2 Cd at 2.19 and 2.54 Å", "O2 and O3": "1 V at 1.74 to 1.75 Å, 1 Cu at 1.90 to 1.95 Å (V–O–Cu 121 to 125°) and 1 Cd at 2.30 Å", "O4": "1 V at 1.70 Å and 2 Cd at 2.27 and 2.28 Å"}, "shortest_distances_of_other_pairs_Å": {"Cu–V": 3.17, "Cd–Cd": 3.24, "Cd–V": 3.28, "Cu–Cd": 3.39, "V–V": 3.64}, "lowest_mixture_of_other_formulas": [{"formula": "Cd2V2O7", "space_group": "C2/m", "share_of_atoms": 0.846, "formation_energy_eV_per_atom": -2.172, "structure_is_from": "the Materials Project"}, {"formula": "CuO", "space_group": "C2/c", "share_of_atoms": 0.154, "formation_energy_eV_per_atom": -0.771, "structure_is_from": "the Materials Project"}], "energy_above_that_mixture_meV_per_atom": 18}, "notes_on_the_results": {"notes": ["DFT reaches this structure both by itself and after a learned potential has taken the relaxation's first steps. No distortion of lower symmetry was looked for, except any that an order of spins or orbitals brings, so the crystal may be unstable against one.", "Through its 4 O, Cu shares corners with 4 Cd and 4 V. Through its 6 O, Cd shares edges with 2 Cd, and corners with 2 Cu and 6 V. Through its 4 O, V shares corners with 2 Cu and 6 Cd.", "Without a U, the gap in r²SCAN of a compound with moments on an open d shell can be several times too narrow."]}, "run_times": {"relaxation_and_ground_state": ["The learned potential PET-OMat, first guess at the structure, which DFT may not use (13 atoms): 11 s on 4 vCPUs (Intel Xeon).", "r²SCAN single point, 7 runs (13 atoms): from 8 s (48 k-points, light settings) to 32 s (60 k-points, spin-polarised) on 4 vCPUs (Intel Xeon), summing to 2.1 min.", "r²SCAN single point, 10 runs (spin-polarised): from 5 s (26 atoms, 24 k-points, light settings) to 28 s (26 atoms, 120 k-points) on 16 vCPUs, summing to 1.8 min.", "r²SCAN relaxation, 3 runs (13 atoms, spin-polarised): from 6 s (60 k-points, 2 steps) to 21 s (60 k-points, 10 steps) on 16 vCPUs, summing to 38 s.", "r²SCAN single point with band energies, 3 runs (26 atoms, 120 k-points, spin-polarised): from 13 s (bands at 15 k-points) to 55 s (bands at 111 k-points) on 16 vCPUs, summing to 1.8 min.", "Together these used 77 vCPU-minutes."]}}